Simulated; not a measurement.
{"formula": "Rb2(OH)Br", "space_group": "P2_1/m", "property": "point defect", "of": {"defect": "Cl on O's site"}, "method": {"name": "HSE06 supercell at one k-point, with the atoms held where r²SCAN+rVV10 left them after a search in PBEsol, and corrected for its size", "program": "VASP 6.6.1, with our DFT code for the band gap and the permittivities, and pydefect 0.10.1 for the correction"}, "notes": ["Charges from +1 to −1 were calculated, in a supercell of 50 atoms whose images lie 10.3 Å apart. There, at one mean-value k-point, away from Γ, VASP relaxed twelve defect structures with PBEsol, and then, with r²SCAN+rVV10, the best at each charge that the defect held. A relaxation stops, often at its first step in the second functional, once it is predicted to gain under 4 meV more in the first or 8 meV in the second, and that gain is counted. One that runs out of steps may have up to 50 meV left. The size correction (after Kumagai and Oba) uses a static permittivity of 4.9 to 6.2 by axis.", "Only the nearest neighbours are listed, so longer bonds may be left out.", "The remaining notes are on the crystal's structure and ground state.", "The gap in r²SCAN+rVV10 is typically 20 to 30% too narrow, by our tests."], "caution": "Some of these results are doubtful; see the notes after them.", "values": {"host_band_gap_eV": 5.05, "stable_charges": [1, 0, -1], "transition_levels": [{"charges": "+1/0", "above_valence_band_eV": 3.6, "below_conduction_band_eV": 1.45}, {"charges": "0/-1", "above_valence_band_eV": 3.63, "below_conduction_band_eV": 1.42}]}, "structure": {"cell": {"a": 6.848, "b": 4.43, "c": 8.845, "beta": 108.38}, "sites": [["Rb", "2e", 0.207, 0.25, 0.3831], ["Rb", "2e", 0.2175, 0.25, 0.9643], ["O", "2e", 0.808, 0.25, 0.8291], ["H", "2e", 0.6595, 0.25, 0.7886], ["Br", "2e", 0.6764, 0.25, 0.3016]], "relaxed_in": "r²SCAN+rVV10", "starting_structure": "a calculated one from the Materials Project"}, "ground_state": {"method": "r²SCAN+rVV10", "program": "our DFT code", "energy_above_hull_meV_per_atom": 9, "magnetic_order": "none"}, "notes_on_the_results": {"notes": ["VASP then ran HSE06 on three of the defect's structures and on the perfect cell, with the atoms held. Those are the states that were stable in r²SCAN or might become so, and the hybrid hasn't tested any other charge. The valence-band top is the perfect cell's highest level, moved by r²SCAN's step from its k-point to the true top, and the gap of 5.0 eV is HSE06's by our DFT code.", "As the Fermi level rises through the gap, the defect's charge goes from +1 to 0, then −1. (+1/0) lies 3.60 eV above the valence-band top and 1.45 eV below the conduction-band bottom. (0/−1) lies 3.63 eV above the valence-band top and 1.42 eV below the conduction-band bottom.", "Counting from the valence-band top, the study from r²SCAN+rVV10's energies, in the same gap, has (+1/0) at 3.32 eV; (0/−1) at 3.63 eV.", "At a charge of +1, it has 1 H at 1.46 Å, where O had 1 H at 0.97 Å, and lies 0.4 Å off the site, and one H atom has moved 1.1 Å away from the defect's site. At a charge of 0, with one unpaired electron and 61% of the atoms' spin on one H, it has 1 H at 2.08 Å, where O had 1 H at 0.97 Å, and one H atom has moved 1.4 Å away from the defect's site. At a charge of −1, it has 5 Rb at 2.99 to 3.21 Å and 1 H at 3.04 Å, where O had 1 H at 0.97 Å and 5 Rb at 2.68 to 2.91 Å, and lies 0.5 Å off the site, and one H atom has moved 2.0 Å away from the defect's site.", "The charge 0 is stable by only 0.01 eV, which is within this method's error, so it may not be stable at all. HSE06 often makes so wide a gap too narrow, by a few tenths of an eV or, in the widest, by over 2 eV, so levels may lie further from one edge or both than is given, and one just inside the true gap may be missed."], "on_the_method": {"known_error": "Twenty donors' levels were 0.13 eV from measured ones on average, but the eight deeper than 0.1 eV were 0.3 off and the worst 1.2."}}, "run_times": {"this_property": ["Our DFT code, r²SCAN single point, 2 runs (10 atoms): 7 s (36 k-points) and 13 s (144 k-points) on 4 vCPUs (AMD EPYC).", "Our DFT code, r²SCAN single point with band energies (10 atoms, 36 k-points, bands at 96 k-points): 9 s on 16 vCPUs (AMD EPYC).", "Our DFT code, r²SCAN single point with band energies (10 atoms, 36 k-points, bands at 37 k-points): 7 s on 4 vCPUs (AMD EPYC).", "Our DFT code, HSE06 single point with band energies (10 atoms, 30 k-points, bands at 3 k-points): 73 s on 16 vCPUs (Intel Xeon).", "Our DFT code, r²SCAN single point with band energies (10 atoms, 80 k-points, bands at 4 k-points): 9 s on 4 vCPUs (Intel Xeon).", "Our DFT code, r²SCAN DFPT Γ-point phonons, permittivity and Born charges with their ground state (10 atoms, 36 k-points, further k-points of its own for the field's response): 23 s on 16 vCPUs (Intel Xeon).", "pydefect, finite-size charge corrections, 13 runs: 2 to 3 s each on 4 vCPUs (AMD EPYC), summing to 34 s.", "Its runs, timed or not, include those on the perfect crystal, and the semilocal search for the defect's structures."]}}